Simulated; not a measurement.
{"formula": "KPd2S3", "space_group": "R-3m", "property": "spin–orbit splittings at the band edges", "method": {"name": "r²SCAN with spin–orbit coupling", "program": "dft", "known_error": "In our tests on 11 semiconductors with no atom heavier than tellurium, r²SCAN's split-off energies were typically 5% under the measured ones (in Carrier and Wei, arXiv:cond-mat/0403409), while its gaps are usually too narrow, and its spin splittings have had only one test against measurement (Sakano et al., arXiv:1205.3005)."}, "notes": ["The bands, and so the gap, were made self-consistent with spin–orbit coupling, with no atom moved.", "The crystal has an inversion, which with time reversal keeps every level twofold, so no band's spins are split.", "Coordinates of k are in the reciprocal axes of the conventional cell.", "The remaining notes are on the crystal's structure and ground state.", "The gap in r²SCAN is typically 20 to 30% too narrow, by our tests."], "structure": {"cell": {"a": 6.988, "c": 19.465}, "sites": [["K", "6c", 0, 0, 0.1937], ["Pd", "3a", 0, 0, 0], ["Pd", "9e", 0.5, 0, 0], ["S", "18h", 0.1634, 0.8366, 0.6036]], "relaxed_in": "r²SCAN", "starting_structure": "a calculated one, made by putting other elements into a structure from the Materials Project or the Crystallography Open Database and relaxing it with the learned potential PET-OMat"}, "values": {"r²SCAN_gap_without_the_coupling_eV": 1.15, "r²SCAN_gap_with_the_coupling_eV": 1.12, "valence_top_at": "zone-boundary point k = (0, 0.5, 1)", "conduction_bottom_at": "zone-boundary point k = (0, 0.5, 1)", "valence_spin_splitting_meV": 0, "valence_spin_splitting_coefficient_α_eV_Å": 0, "conduction_spin_splitting_meV": 0, "conduction_spin_splitting_coefficient_α_eV_Å": 0}, "ground_state": {"method": "r²SCAN", "program": "dft", "energy_above_hull_meV_per_atom": 0, "magnetic_order": "none"}, "notes_on_the_results": {"notes": ["Without the coupling, neither edge is a threefold level that lies clear of the other bands, so no split-off energy is given."]}, "run_times": {"this_property": ["r²SCAN+SOC single point with band energies (12 atoms, 50 k-points, with a search for the band edges over many further k-points): 6 s on 16 vCPUs (AMD EPYC)."]}}